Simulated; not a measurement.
{"formula": "BaAgGa2Ge", "space_group": "Imm2", "property": "orbital make-up of the electronic states", "method": {"name": "r²SCAN, with Löwdin's projections of the states", "program": "our DFT code", "known_error": "In our tests on 61 crystals, our DFT code and VASP agreed within 0.05 eV on a centre and 1 point on a share nine times in ten, but another choice of orbitals often changes a share by 10 to 60% of itself, and typically moves a centre by 0.1 eV, or by 0.3 for an early metal's d and 0.7 for a metal's p."}, "notes": ["Our DFT code projects the states on free atoms' orbitals, made orthogonal by Löwdin's method, and our own script averages over energy, so counts and shares are approximate.", "A shell's centre is the mean energy of the middle 80% of its filled states, over all its element's atoms, and its marks are the means around their 10% and 90% points. Its count includes its share of the bonds, so a formally empty shell has one too.", "Energies are from the Fermi level, and states are counted down to −12 eV, or −17 for Ba 5p, Ga 4s, Ga 4p, Ge 4s and Ge 4p. A shell may have gaps between its marks, so its centre is a mean and needn't be a level. Weight in a distant band can pull a mark far out, and the centre too.", "Densities of states are of both spins, and are converged to about 5%, except beside narrow peaks and in dips. Those at the Fermi level are averaged over about 0.1 eV, so beside a steep edge they take in its tail.", "The rest of the states lies in shells that aren't named, such as most elements' outer s, or in no orbital, as between the atoms. Most metals' empty p shells aren't projected on, so their neighbours' counts and shares take in part of that weight.", "The empty d shell of Ba is projected on for the shares, and not for the counts.", "The d shell of Ba is wide enough to take in part of the neighbours' states, so its weight at the Fermi level can be too high.", "These states are calculated without spin–orbit coupling, which would split Ba 5p."], "structure": {"cell": {"a": 4.47, "b": 4.624, "c": 11.001}, "sites": [["Ba", "2a", 0, 0, 0], ["Ag", "2b", 0, 0.5, 0.251], ["Ga", "2a", 0, 0, 0.6205], ["Ga", "2b", 0, 0.5, 0.7467], ["Ge", "2a", 0, 0, 0.383]], "relaxed_in": "r²SCAN", "starting_structure": "a calculated one from the Alexandria database"}, "values": {"filled_shells": {"Ba 5p": {"electrons_per_atom": 5.9, "centre_eV": -13.54, "lower_mark_eV": -13.7, "upper_mark_eV": -12.3}, "Ag 4d": {"electrons_per_atom": 9.8, "centre_eV": -5.04, "lower_mark_eV": -5.8, "upper_mark_eV": -4.0}, "Ga 4s": {"electrons_per_atom": 1.2, "centre_eV": -6.35, "lower_mark_eV": -9.4, "upper_mark_eV": -2.2}, "Ga 4p": {"electrons_per_atom": 2.3, "centre_eV": -3.15, "lower_mark_eV": -8.9, "upper_mark_eV": -0.6}, "Ge 4s": {"electrons_per_atom": 1.4, "centre_eV": -8.49, "lower_mark_eV": -10.1, "upper_mark_eV": -3.4}, "Ge 4p": {"electrons_per_atom": 3.2, "centre_eV": -2.69, "lower_mark_eV": -6.7, "upper_mark_eV": -0.6}}, "states_at_the_fermi_level_per_eV_per_atom": 0.28, "mean_states_per_eV_per_atom_in_ranges_from_the_fermi_level": {"−1.5 to 0 eV": 0.41, "−0.3 to 0 eV": 0.36, "0 to 0.3 eV": 0.23, "0 to 1.5 eV": 0.33}, "shares_at_the_fermi_level_percent": {"Ga 4p": 37, "Ge 4p": 22, "Ba 5d": 21, "Ga 4s": 6, "Ag 4d": 4, "Ge 4s": 2, "the rest": 7}, "states_at_the_fermi_level_per_eV_per_atom_of_its_element": {"Ba 5d": 0.3, "Ag 4d": 0.061, "Ga 4s": 0.045, "Ga 4p": 0.26, "Ge 4s": 0.026, "Ge 4p": 0.31}}, "ground_state": {"method": "r²SCAN", "program": "our DFT code", "energy_above_hull_meV_per_atom": 28, "magnetic_order": "none"}, "notes_on_the_results": {"notes": ["Within 1.5 eV of the Fermi level the density of states, per eV and atom and averaged over about 0.1 eV, is highest (0.63) at −0.90 eV. Within 1.5 eV of the Fermi level it is lowest (0.21) at +0.25 eV."]}, "run_times": {"this_property": ["Our DFT code, r²SCAN single point with density of states, 2 runs (5 atoms, 9×9×9 k-mesh, 16×16×16 k-mesh for the density of states): 34 to 41 s each on 16 vCPUs (AMD EPYC).", "Of these, the runs added for the analysis of the shells (methods run: r²SCAN) used 11 vCPU-minutes.", "Of these, the runs added for the analysis of the Fermi level (methods run: r²SCAN) used 9.1 vCPU-minutes.", "A calculation may also rest on runs that weren't added for it."]}}